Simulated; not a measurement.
{"formula": "CaGd2S2F4", "space_group": "I4/mmm", "property": "Mössbauer parameters", "of": {"nucleus": "155Gd"}, "method": {"name": "r²SCAN", "program": "dft", "known_error": "In our tests its isomer shifts missed 17 measured ones by 0.02 mm/s on average, of a range of 0.7."}, "notes": ["The parameters are for atoms at rest. Velocities are for the γ ray of 86.5 keV. The coupling is eQVzz, for the ground level's tabulated quadrupole moment Q of +1270 mb (Stone, IAEA, INDC(NDS)-0833, 2021).", "The isomer shift is against a source in SmPd₃, from the density at the nucleus by a straight line that is fitted to the measured shifts of 17 sites. Thirteen of those sites are in closely related silicides, and none is in an oxide. In our tests on three metals, Vzz was 0.4 to 1.6 times the measured one.", "Spin–orbit coupling is left out, which can move the gradients at and beside Gd. In our tests it moved some heavy elements' by next to nothing, and Bi's in Bi₂Se₃ by over half.", "The gradients are those of the magnetic state, whose order, uneven filling of the orbitals or slight distortion can give a site a gradient or an asymmetry that the structure's symmetry forbids.", "The remaining notes are on the crystal's structure and ground state.", "The gap in r²SCAN is typically 20 to 30% too narrow, by our tests.", "r²SCAN can choose the wrong magnetic order, or give one to a crystal that really has none."], "structure": {"cell": {"a": 3.839, "c": 19.141}, "sites": [["Ca", "2a", 0, 0, 0], ["Gd", "4e", 0, 0, 0.3471], ["S", "4e", 0, 0, 0.1975], ["F", "8g", 0, 0.5, 0.0703]], "relaxed_in": "r²SCAN", "starting_structure": "a calculated one, made by putting other elements into a structure from the Materials Project or the Crystallography Open Database and relaxing it with the learned potential PET-OMat"}, "values": {"sites": {"Gd": {"isomer_shift_mm_per_s": 0.61, "quadrupole_coupling_mm_per_s": 1.72, "Vzz_1e21_V_per_m2": 3.9, "asymmetry": 0.01, "Vzz_axis": "along c"}}}, "ground_state": {"method": "r²SCAN", "program": "dft", "energy_above_hull_meV_per_atom": 0, "magnetic_order": "antiferromagnetic"}, "notes_on_the_results": {"notes": ["No hyperfine field is given, since in our tests at Eu and Gd its contact part was 3 to 8 times the whole measured field."]}, "run_times": {"this_property": ["r²SCAN single point with electric field gradients (18 atoms, 196 k-points, spin-polarised): 43 s on 16 vCPUs (Intel Xeon)."]}}